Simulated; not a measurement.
{"formula": "HfSiO4", "space_group": "I4_1/amd", "property": "a dopant's or impurity's charge states, levels and formation energy", "of": {"defect": "La on Si's site"}, "series": ["Guests on Si's site in HfSiO4 (I4_1/amd)", "La on Si's site in different crystals"], "results": {"r²SCAN": {"method": {"name": "r²SCAN supercell at one k-point, searched from several starting structures in PBEsol, corrected for its size, and set against HSE06's band edges, with the energies of the states that are stable or nearly so from a larger supercell of 252 atoms", "program": "VASP 6.6.1 for the supercells and the alignment of the band edges, and our DFT code for the host's permittivities, gap in HSE06 and competing phases, with our own scripts for the search, the relaxations and the size correction", "known_error": "As it's run here, 23 levels of single acceptors were 0.20 eV from measured ones on average, or 48% of their mean depth, and mostly too deep. It gave no value for 1 more, which may be the harder ones. The tests of the method as it's run here weren't blind: the calculation, and our rules for which values count, were refined after results on those cases had been seen, though nothing was fitted to them. With earlier builds and no larger supercell, a blind test missed our pass mark on 15 acceptors, whose depths were 0.20 eV from measured ones on average (75% of the mean depth), and mostly too large. Localised holes have come out as much as 0.8 eV too deep, which for Zn in Ga₂O₃ was 108% of the measured depth. Formation energies were checked only for 8 interstitial 3d metals in Si, and were 0.43 eV (16%) from measured ones on average, and mostly too low.", "formation_energies": "They are VASP's, all raised by 0.29 eV, which is our DFT code's difference from it on single points at a charge of −1, each with its own elements. That is because VASP's PAW files here are lighter."}, "values": {"host_band_gap_in_HSE06_eV": 7.25, "stable_charges": [3, 1, 0, -1], "further_charges_may_be_stable": true, "transition_levels": [{"charges": "+3/+1", "above_valence_band_eV": 0.7, "below_conduction_band_eV": 6.54}, {"charges": "+1/0", "above_valence_band_eV": null, "below_conduction_band_eV": null}, {"charges": "0/-1", "rests_on": "the carrier's orbital in the distorted cell without it, which avoids self-interaction", "above_valence_band_eV": 2.55, "below_conduction_band_eV": 4.7, "kind": "hole localised at the defect"}], "formation_energy_with_fermi_level_at_valence_band_top_eV": {"+3": 3.7, "+2": 4.41, "+1": 5.11, "0": 6.72, "-1": 9.27}, "formation_energy_with_fermi_level_in_mid_gap_eV": 5.65, "growth_for_these_energies": {"favours_the_defect": "most", "chemical_potentials_from_elements_at_0_K_eV": {"La": -8.22, "Si": -7.1}, "in_equilibrium_with": ["O₂ gas at 1000 K and 1 bar", "solid La₂Si₂O₇ from the Materials Project", "solid HfO₂ from the Materials Project"]}, "unpaired_electrons": {"+3": 2, "+1": 0, "0": 1, "-1": 0}, "capture_of_a_carrier": {"charge_before": 0, "captures": "electron", "zero_phonon_line_eV": 4.7, "relaxation_energy_eV": 1.4, "mean_phonon_energy_meV": 85, "huang_rhys_factor": 16.4, "classical_barrier_to_nonradiative_capture_eV": 1.94, "emission_peak_if_radiative_eV": 3.3, "emission_width_at_300_K_eV": 0.84}}, "bader_charges": {"method": "Bader's partition of r²SCAN's density in our DFT code, on VASP's structures and spins, in units of e. They are usually much smaller than formal charges.", "by_the_cell's_charge": {"+3": {"guest": 2.09, "atom_that_it_replaces": 3.32, "nearest_neighbours": [{"element": "O", "count": 5, "mean_charge": -1.1, "in_the_perfect_crystal": -1.53}]}, "+1": {"guest": 2.09, "atom_that_it_replaces": 3.32, "nearest_neighbours": [{"element": "O", "count": 4, "mean_charge": -1.14, "in_the_perfect_crystal": -1.53}]}, "−1": {"guest": 2.06, "atom_that_it_replaces": 3.32, "nearest_neighbours": [{"element": "O", "count": 4, "mean_charge": -1.29, "in_the_perfect_crystal": -1.53}]}}}, "second_code": {"method": "Our DFT code repeated the stable states in r²SCAN as single points on VASP's structures and spins, with its own PAW files and its own energies of the elements. It then searched each for a lower electronic state, with the spin free and the atoms held. The structures, the band edges, any change in a larger supercell and any hydrogen-like estimate are taken from the first calculation, so those aren't checked. For a localised carrier only the closed shell at its structure was repeated, since its energy is taken from that.", "levels_above_valence_band": {"(+3/+1)": {"VASP_eV": 0.7, "dft_eV": 0.81, "difference_as_percent_of_the_gap": 1.4}, "(0/−1)": {"VASP_eV": 2.55, "dft_eV": 2.55, "difference_as_percent_of_the_gap": 0.0}}, "formation_energy_from_the_elements_in_mid_gap": {"VASP_eV": 4.24, "dft_eV": 4.53, "difference_as_percent": 6.8}, "search_by_charge": {"+3": "It found no state more than 0.05 eV lower.", "+1": "It found no state more than 0.05 eV lower.", "−1": "It found no state more than 0.05 eV lower."}}}, "HSE06": {"method": {"name": "HSE06 supercell at one k-point, with the atoms relaxed from where r²SCAN left them after a search in PBEsol, and corrected for its size, with r²SCAN's changes of energy in a larger supercell of 252 atoms", "program": "Our DFT code, after the semilocal runs in VASP 6.6.1, with our own scripts for the search, the relaxations and the size correction", "known_error": "As it's run here, 22 levels of single acceptors were 0.12 eV from measured ones on average, or 29% of their mean depth. It gave no value for 2 more, which may be the harder ones. The tests of the method as it's run here weren't blind: the calculation, and our rules for which values count, were refined after results on those cases had been seen, though nothing was fitted to them. It usually binds a localised hole less deeply than the study in r²SCAN does."}, "values": {"host_band_gap_eV": 7.25, "stable_charges": [3, 2, 1, 0, -1], "transition_levels": [{"charges": "+3/+2", "above_valence_band_eV": 0.67, "below_conduction_band_eV": 6.58}, {"charges": "+2/+1", "above_valence_band_eV": 0.7, "below_conduction_band_eV": 6.54}, {"charges": "+1/0", "above_valence_band_eV": 2.13, "below_conduction_band_eV": 5.11}, {"charges": "0/-1", "above_valence_band_eV": 2.21, "below_conduction_band_eV": 5.03}], "capture_of_a_carrier": {"charge_before": 0, "captures": "electron", "zero_phonon_line_eV": 5.03, "relaxation_energy_eV": 1.5, "mean_phonon_energy_meV": 88, "huang_rhys_factor": 17.0, "classical_barrier_to_nonradiative_capture_eV": 2.07, "emission_peak_if_radiative_eV": 3.53, "emission_width_at_300_K_eV": 0.89}, "further_charges_may_be_stable": true}}, "DD-RSH-CAM": {"method": {"name": "DD-RSH-CAM supercell at one k-point, with the atoms relaxed from where r²SCAN left them after a search in PBEsol, and corrected for its size, with r²SCAN's changes of energy in a larger supercell of 252 atoms", "program": "Our DFT code, after the semilocal runs in VASP 6.6.1, with our own scripts for the search, the relaxations and the size correction", "known_error": "As it's run here, 20 levels of single acceptors were 0.53 eV from measured ones on average, or 122% of their mean depth, and mostly too deep. We count that as a miss. It gave no value for 4 more, which may be the harder ones. The tests of the method as it's run here weren't blind: the calculation, and our rules for which values count, were refined after results on those cases had been seen, though nothing was fitted to them. Localised holes have come out over 1 eV too deep, which for Li in MgO is over 150% of the measured depth."}, "values": {"host_band_gap_eV": 8.89, "stable_charges": [3, 2, 1, 0, -1], "transition_levels": [{"charges": "+3/+2", "above_valence_band_eV": 1.59, "below_conduction_band_eV": 7.3}, {"charges": "+2/+1", "above_valence_band_eV": 1.74, "below_conduction_band_eV": 7.15}, {"charges": "+1/0", "above_valence_band_eV": 3.2, "below_conduction_band_eV": 5.69}, {"charges": "0/-1", "above_valence_band_eV": 3.3, "below_conduction_band_eV": 5.6}], "capture_of_a_carrier": {"charge_before": 0, "captures": "electron", "zero_phonon_line_eV": 5.6, "relaxation_energy_eV": 1.72, "mean_phonon_energy_meV": 91, "huang_rhys_factor": 18.8, "classical_barrier_to_nonradiative_capture_eV": 2.19, "emission_peak_if_radiative_eV": 3.88, "emission_width_at_300_K_eV": 0.96}, "further_charges_may_be_stable": true}}}, "agreement": "The functionals r²SCAN, HSE06 and DD-RSH-CAM agree that this defect can turn positive (a donor level) or negative (an acceptor level), but not on its charges: in r²SCAN it is stable at a charge of +3, +1, 0 and −1; in HSE06 and DD-RSH-CAM at +3, +2, +1, 0 and −1. A level counts here however deep it is, and needn't dope the crystal. Further charges may be stable in each. Of the levels that can be compared, (+2/+1) differs most: HSE06 and DD-RSH-CAM put it 10% and 20% of the way up their gaps, and differ by 10% of the gap. Levels that aren't settled in r²SCAN are left out of this comparison, and may differ more. These results aren't independent: the hybrids start from r²SCAN's structures and spins, or from each other's, and try no other charge, and r²SCAN takes HSE06's band edges.", "formation_energy_from_the_elements_in_mid_gap": {"about": "The guest comes from its element at 0 K, and any atom that it replaces returns to its own, so no compound limits their chemical potentials. The Fermi level is in the middle of HSE06's gap, and each method has its own lowest charge there. The elements have r²SCAN's structures and magnetic orders in each method, but for weak moments and moves worth under 0.05 eV, and any change that r²SCAN found in a larger supercell is added in each. Unless it's noted otherwise, the r²SCAN and rev-vdW-DF2 values are VASP's, shifted by our DFT code's difference from it on single points in r²SCAN. The HSE06 value comes from the same code and supercells as its levels, with no dispersion forces. The rev-vdW-DF2 value comes from single points in VASP on r²SCAN's structures and spins, at each charge within 0.5 eV of the lowest in r²SCAN. HSE06's and rev-vdW-DF2's formation energies haven't been checked against measurements. HSE06's value rests on elemental La, and a hybrid is poorly suited to a metal with partly filled d bands. The shift of VASP's values is 0.29 eV upwards.", "r²SCAN": {"program": "VASP, shifted towards our DFT code", "charge": -1, "energy_eV": 4.53}, "HSE06": {"program": "our DFT code", "charge": -1, "energy_eV": 4.62, "by_charge_with_fermi_level_at_valence_band_top_eV": {"+3": 2.54, "+2": 3.2, "+1": 3.9, "0": 6.04, "−1": 8.25}}, "rev-vdW-DF2": {"program": "VASP, shifted towards our DFT code", "charge": -1, "energy_eV": 4.5}, "agreement": {"on_the_sign": "they agree", "spread_eV": 0.12, "spread_as_percent_of_the_mean_size": 3}}, "explaining_quantities": {"about": "These are for the first supercell, and the charges that came out stable, except those whose energy is only an estimate. Each functional relaxes from the last one's structure, and stops once it's predicted to gain under 8 meV more (16 in r²SCAN, after its first step), so distances may be a few hundredths of an Å off its own minimum, or still the last one's. One k-point can split bonds that should be equal, by as much as 6% for a soft centre in a narrow gap, and so a splitting of that size doesn't show a real distortion. A guest's move off its site may be false too. Orbitals are Kohn–Sham ones at the supercell's one k-point, which misses the band edges, and count from that functional's own valence-band top with no correction for the cell's charge, so they aren't transition levels. The nearest atoms needn't all be bonded.", "host_band_edges_on_r²SCAN's_structure_with_the_mean_potentials_aligned": {"r²SCAN": {"valence_band_top_eV": 0.0, "conduction_band_bottom_eV": 5.95}, "HSE06": {"valence_band_top_eV": -0.82, "conduction_band_bottom_eV": 6.43}}, "host_static_permittivity_in_r²SCAN_principal_values": [11.6, 11.6, 11.6], "r²SCAN": {"moments_and_shares": "within VASP's atomic spheres", "nearest_atoms_of_the_replaced_atom_Å": {"O": [1.63, 1.63, 1.63, 1.63]}, "by_charge": {"+3": {"nearest_atoms_Å": {"O": [2.05, 2.06, 2.48, 2.48, 2.48, 2.52]}, "guest_off_its_site_Å": 1.21, "largest_move_of_a_host_atom_Å": 1.17, "the_cell's_moment_μB": 2, "moment_on_the_guest_μB": 0.12, "highest_filled_orbital": {"eV": 0.1, "percent_on_the_guest": 3}, "lowest_empty_orbital": {"eV": 0.97, "percent_on_the_guest": 22}}, "+1": {"nearest_atoms_Å": {"O": [2.12, 2.13, 2.23, 2.38]}, "guest_off_its_site_Å": 0.72, "largest_move_of_a_host_atom_Å": 1.3, "the_cell's_moment_μB": 0, "highest_filled_orbital": {"eV": 0.2, "percent_on_the_guest": 10}, "lowest_empty_orbital": {"eV": 3.52, "percent_on_the_guest": 12}}, "0": {"nearest_atoms_Å": {"O": [2.11, 2.17, 2.17, 2.24]}, "guest_off_its_site_Å": 0.69, "largest_move_of_a_host_atom_Å": 0.95, "percent_of_the_trapped_carrier_on_the_guest": 10}, "-1": {"nearest_atoms_Å": {"O": [2.14, 2.17, 2.18, 2.24]}, "guest_off_its_site_Å": 0.68, "largest_move_of_a_host_atom_Å": 0.93, "the_cell's_moment_μB": 0, "highest_filled_orbital": {"eV": 1.07, "percent_on_the_guest": 12}, "lowest_empty_orbital": {"eV": 5.83, "percent_on_the_guest": 7}}}}, "HSE06": {"moments_and_shares": "Hirshfeld's and Voronoi's, in our DFT code", "nearest_atoms_of_the_replaced_atom_Å": {"O": [1.62, 1.62, 1.62, 1.62]}, "by_charge": {"+3": {"nearest_atoms_Å": {"O": [2.05, 2.05, 2.47, 2.47, 2.47, 2.51]}, "guest_off_its_site_Å": 1.21, "largest_move_of_a_host_atom_Å": 1.2, "the_cell's_moment_μB": 2, "moment_on_the_guest_μB": 0.14, "highest_filled_orbital": {"eV": 0.16, "percent_on_the_guest": 3}, "lowest_empty_orbital": {"eV": 2.05, "percent_on_the_guest": 17}}, "+2": {"nearest_atoms_Å": {"O": [2.14, 2.18, 2.22, 2.48]}, "guest_off_its_site_Å": 0.71, "largest_move_of_a_host_atom_Å": 1.34, "the_cell's_moment_μB": 1, "moment_on_the_guest_μB": 0.05, "highest_filled_orbital": {"eV": 0.1, "percent_on_the_guest": 1}, "lowest_empty_orbital": {"eV": 2.45, "percent_on_the_guest": 6}}, "+1": {"nearest_atoms_Å": {"O": [2.12, 2.12, 2.22, 2.42]}, "guest_off_its_site_Å": 0.72, "largest_move_of_a_host_atom_Å": 1.35, "the_cell's_moment_μB": 0, "highest_filled_orbital": {"eV": 0.24, "percent_on_the_guest": 7}, "lowest_empty_orbital": {"eV": 5.52, "percent_on_the_guest": 12}}, "0": {"nearest_atoms_Å": {"O": [2.1, 2.15, 2.18, 2.24]}, "guest_off_its_site_Å": 0.68, "largest_move_of_a_host_atom_Å": 0.96, "the_cell's_moment_μB": 1, "moment_on_the_guest_μB": 0.06, "highest_filled_orbital": {"eV": 0.65, "percent_on_the_guest": 11}, "lowest_empty_orbital": {"eV": 3.39, "percent_on_the_guest": 7}}, "-1": {"nearest_atoms_Å": {"O": [2.14, 2.16, 2.17, 2.22]}, "guest_off_its_site_Å": 0.66, "largest_move_of_a_host_atom_Å": 0.92, "the_cell's_moment_μB": 0, "highest_filled_orbital": {"eV": 1.17, "percent_on_the_guest": 10}, "lowest_empty_orbital": {"eV": 7.11, "percent_on_the_guest": 4}}}}, "DD-RSH-CAM": {"moments_and_shares": "Hirshfeld's and Voronoi's, in our DFT code", "nearest_atoms_of_the_replaced_atom_Å": {"O": [1.61, 1.61, 1.61, 1.61]}, "by_charge": {"+3": {"nearest_atoms_Å": {"O": [2.04, 2.1, 2.42, 2.44, 2.46, 2.53]}, "guest_off_its_site_Å": 1.25, "largest_move_of_a_host_atom_Å": 1.29, "the_cell's_moment_μB": 2, "moment_on_the_guest_μB": 0.1, "highest_filled_orbital": {"eV": 0.19, "percent_on_the_guest": 3}, "lowest_empty_orbital": {"eV": 4.35, "percent_on_the_guest": 14}}, "+2": {"nearest_atoms_Å": {"O": [2.12, 2.18, 2.26, 2.47]}, "guest_off_its_site_Å": 0.7, "largest_move_of_a_host_atom_Å": 1.37, "the_cell's_moment_μB": 1, "moment_on_the_guest_μB": 0.05, "highest_filled_orbital": {"eV": 0.1, "percent_on_the_guest": 1}, "lowest_empty_orbital": {"eV": 4.55, "percent_on_the_guest": 8}}, "+1": {"nearest_atoms_Å": {"O": [2.12, 2.12, 2.22, 2.44]}, "guest_off_its_site_Å": 0.7, "largest_move_of_a_host_atom_Å": 1.37, "the_cell's_moment_μB": 0, "highest_filled_orbital": {"eV": 0.3, "percent_on_the_guest": 7}, "lowest_empty_orbital": {"eV": 7.3, "percent_on_the_guest": 13}}, "0": {"nearest_atoms_Å": {"O": [2.1, 2.15, 2.2, 2.23]}, "guest_off_its_site_Å": 0.65, "largest_move_of_a_host_atom_Å": 0.98, "the_cell's_moment_μB": 1, "moment_on_the_guest_μB": 0.05, "highest_filled_orbital": {"eV": 0.66, "percent_on_the_guest": 10}, "lowest_empty_orbital": {"eV": 5.57, "percent_on_the_guest": 7}}, "-1": {"nearest_atoms_Å": {"O": [2.14, 2.15, 2.16, 2.21]}, "guest_off_its_site_Å": 0.59, "largest_move_of_a_host_atom_Å": 0.91, "the_cell's_moment_μB": 0, "highest_filled_orbital": {"eV": 1.22, "percent_on_the_guest": 9}, "lowest_empty_orbital": {"eV": 8.8, "percent_on_the_guest": 2}}}}}, "structure": {"host": {"relaxed_in": "r²SCAN", "relaxed_by": "our DFT code", "origin_choice": 2, "cell": {"a": 6.581, "c": 5.971}, "sites": [["Hf", "4a", 0, 0.75, 0.125], ["Si", "4b", 0, 0.25, 0.375], ["O", "16h", 0, 0.0654, 0.1948]], "starting_structure": "a measured one from the Crystallography Open Database"}, "defect_in_r²SCAN": {"supercell_vectors_Å": [[6.581, -6.581, 5.971], [6.581, 6.581, 5.971], [-6.581, -6.581, 5.971]], "the_16_nearest_atoms_from_the_guest_by_charge_Å": {"+3": [["O", 0.58, -1.36, 1.42], ["O", -1.33, 0.53, -1.48], ["O", 0.34, 2.43, 0.35], ["O", 2.43, 0.33, -0.4], ["O", -1.66, -1.82, -0.3], ["O", -2.05, -1.21, 0.83], ["O", 1.0, -0.87, -2.26], ["O", -0.82, 1.05, 2.27], ["Si", -0.89, 2.47, 1.45], ["Si", 2.46, -0.91, -1.49], ["Hf", 2.64, -0.94, 1.62], ["Hf", -0.93, 2.62, -1.68], ["O", -2.08, 2.5, 0.35], ["O", 2.42, 1.18, 1.88], ["O", 1.19, 2.39, -1.93], ["Hf", -0.73, -0.93, 3.09]], "+1": [["O", -0.87, 1.27, -1.46], ["O", -0.83, -1.32, -1.45], ["O", -1.87, -0.04, 1.22], ["O", 1.03, -0.02, 2.14], ["O", 2.56, 1.14, -0.52], ["O", 2.55, -1.21, -0.52], ["O", 1.35, -0.02, -2.65], ["O", 0.51, 3.04, 0.31], ["Si", 2.63, -0.03, -1.67], ["O", 0.51, -3.12, 0.31], ["Hf", -0.97, -0.04, 3.08], ["Hf", -0.79, -0.03, -3.15], ["Hf", 2.99, -0.04, 1.28], ["O", -0.76, 2.02, 2.49], ["O", -0.74, -2.09, 2.5], ["Si", -0.73, 3.22, 1.37]], "0": [["O", 0.99, 1.15, -1.46], ["O", -0.96, -0.35, 1.91], ["O", 0.77, -1.5, -1.37], ["O", 1.81, -0.23, 1.3], ["O", -2.6, 0.96, -0.41], ["O", -1.39, -0.17, -2.53], ["O", -0.53, 2.86, 0.38], ["O", -2.58, -1.41, -0.42], ["Si", -2.67, -0.22, -1.54], ["Hf", 0.75, -0.22, -3.08], ["Hf", 0.77, -0.24, 3.13], ["O", 0.68, 1.85, 2.58], ["Hf", -2.94, -0.24, 1.47], ["O", -0.57, -3.36, 0.42], ["Si", 0.68, 3.04, 1.47], ["Hf", 0.7, 3.1, -1.63]], "-1": [["O", 1.03, 1.16, -1.48], ["O", -1.01, -0.35, 1.89], ["O", 0.74, -1.52, -1.37], ["O", 1.8, -0.26, 1.31], ["O", -2.61, 0.95, -0.4], ["O", -1.4, -0.18, -2.51], ["O", -0.55, 2.85, 0.39], ["O", -2.6, -1.44, -0.42], ["Si", -2.68, -0.24, -1.52], ["Hf", 0.73, -0.23, -3.08], ["Hf", 0.66, -0.26, 3.16], ["O", 0.65, 1.84, 2.6], ["Hf", -2.9, -0.27, 1.49], ["Si", 0.65, 3.03, 1.49], ["O", -0.59, -3.41, 0.44], ["Hf", 0.69, 3.08, -1.63]]}}}, "notes": {"on all the methods": ["Charges from +3 to −1 were calculated, in a supercell of 96 atoms whose images lie 11.1 Å apart. There, at one mean-value k-point, away from Γ, VASP relaxed 61 defect structures with PBEsol, and then, with r²SCAN, the best at each charge that the defect held. A relaxation stops, often at its first step in the second functional, once it is predicted to gain under 4 meV more in the first or 8 meV in the second (16 after its first step), and that gain is counted. One that runs out of steps may have up to 50 meV left. The size correction (after Kumagai and Oba) uses a static permittivity of 11.6. Of the structures in PBEsol, 36 began from random distortions, at charges of +3, +2, +1, 0 and −1. Where PBEsol left other forms near the best there, the lowest few were relaxed in r²SCAN too. Last, four in PBEsol began from the best structure of a nearby charge. That stage found no clearly lower state that is counted. Since the first supercell's size can decide between close structures, one more of them, at a charge of −1, was relaxed in r²SCAN in a larger one too. No clearly lower state came of that.", "This La has no valence electron left to give once the defect's charge is −1, so at +1 the further holes are on the host's atoms.", "Only the nearest neighbours are listed, so longer bonds may be left out.", "Every value leaves out spin–orbit coupling, which in r²SCAN hardly changes the host's gap.", "The host was relaxed with its symmetry kept. On a coarser k-mesh that both codes took, VASP's gap with the supercell's PAW files differs from our DFT code's in HSE06 by −0.108 eV (−1.5%), and in DD-RSH-CAM by −0.195 eV (−2.2%). The conduction-band bottom is set by our DFT code's gap, so depths below it from VASP's cells would change by as much against VASP's own.", "DD-RSH-CAM's share of exact exchange comes from the electronic permittivity in r²SCAN, and wasn't made self-consistent. Fitted to the screening in the random-phase approximation on r²SCAN's bands, its inverse range is 1.49 Å⁻¹.", "The search can still miss a lower structure. In 91 settled defects of a random sample, twelve further random starting structures at each charge that they held lowered the least energy at some Fermi level by over 0.1 eV in 11, in r²SCAN's first supercell. The median of those falls was 0.4 eV (17% of the gap), and the largest 1.9 eV. Counting unstable charges too, 27 of 424 states fell by over 0.1 eV. This record's values include no such further random structures.", "To scale any error here, 0.1 eV is 1.4% of this crystal's gap in HSE06. The tests and other runs of ours that the methods' notes cite mostly used earlier builds of the programs."], "on r²SCAN": ["Aligned by the mean electrostatic potential, HSE06's valence-band top lies 0.82 eV below r²SCAN's, and its conduction-band bottom 0.48 eV above r²SCAN's, whose gap is 5.95 eV with the supercell's settings. Unless it is said below, a deep level stays put while those edges move, so its depth changes by that edge's shift.", "With r²SCAN, VASP also relaxed the states that are stable or nearly so in a larger supercell, of 252 atoms whose images lie 14.5 Å apart, and corrected them likewise. That changed their energies by −0.16 eV at +3, +0.13 eV at +2, +0.13 eV at +1, −0.01 eV at 0, 0.00 eV at 0 with the hole trapped and −0.03 eV at −1. The results include those changes, while the structures and the relaxation that follows a capture are the first cell's. Any other charge takes the change of the nearest one that was repeated without a trapped carrier. Counting from the valence-band top, the first cell alone gave (+3/+2) at 0.42 eV; (+2/+1) at 0.71 eV; (+1/0) unsettled at 1.74 eV; (0/−1) at 2.58 eV. A still larger cell might move (+3/+1) by up to as much again, either way.", "The level (+3/+1) takes more than one electron at once, but there the charge +2 lies 0.00 eV higher, so near that a negative U isn't shown. The level (+1/0) isn't settled, since if the localised hole comes out too deep, it comes out too near the valence band. The crossing (+1/−1) doesn't depend on that, and lies 2.08 eV above the valence-band top. At the level (0/−1) the hole is localised on a pair of O that were 2.32 Å apart. Its energy is taken from the orbital that it empties, in the distorted cell with that orbital filled, since r²SCAN would spread it out, and moves with the valence-band top from r²SCAN to HSE06.", "At a charge of −1, it has 4 O at 2.14 to 2.24 Å, where Si had 4 O at 1.62 Å, and lies 0.7 Å off the site, and 2 O atoms have moved 0.9 Å away from the defect's site. At a charge of +1, it has 4 O at 2.12 to 2.38 Å, where Si had 4 O at 1.62 Å, and lies 0.7 Å off the site, and one O atom has moved 1.3 Å away from the defect's site, and two O have formed a bond of 1.48 Å. At a charge of +3, with two unpaired electrons and 76% of the atoms' spin on four O, it has 5 O at 2.05 to 2.48 Å, where Si had 4 O at 1.62 Å (of which 1 O is now 2.52 Å away), and lies 1.2 Å off the site, and one O atom has moved 1.2 Å off its site, and two O have formed a bond of 1.35 Å. At a charge of 0 the defect has the localised hole. It is shared by two O, which close from 2.32 to 2.00 Å and hold 41% and 35% of its orbital.", "At a charge of 0 the defect can capture an electron from the conduction-band bottom, which frees 4.70 eV. The atoms then move, by 2.5 amu^½ Å in mass-weighted distance, and give 1.40 eV to phonons, so the emission peaks at 3.30 eV. Of that relaxation, 0.35 eV is the correction for the cell's size, mostly for the ions' polarisation beyond it. The motion and its forces are only those within the cell. By the forces that set off that motion, the phonons' mean energy is 85 meV, and so the Huang–Rhys factor is 16. That makes the band 0.81 eV wide at half its height in the cold, and 0.84 eV at 300 K. The two states' parabolas cross 1.9 eV up, which is the classical barrier to capture without light. Any error in HSE06's gap passes into these energies. Stiff modes rule the phonons' mean energy, so the Huang–Rhys factor is a lower bound. The electron is taken from its band's edge, though by this method it first traps itself in this crystal, by 0.55 eV, which would lower the zero-phonon line by as much. In our tests of an earlier version of this method in GaN, emission peaks were 0.15 to 0.9 eV too low, or 4 to 26% of its gap.", "At a charge of +3 at least one starting structure didn't settle, or moved atoms too far out for this cell, and is left out. Where La has a partly filled d or f shell, its levels are less sure, since r²SCAN misplaces such a shell.", "By this method a hole also traps itself in the perfect crystal, by 0.36 eV, so no more than the rest of its depth binds it to the defect.", "These numbers aren't settled, and are only for information. Counted from the valence-band top, the runs put the level (+1/0) at 1.61 eV.", "O₂ is taken as no richer than at 1000 K and 1 bar, and all else is at 0 K.", "The supercell's shape and volume were held, and the strain around this La reaches its images, so the formation energies may be too high or too low.", "The size correction reaches 1.7 eV in the first supercell, so the energy at a charge of +3 is less sure. The level (+3/+1) lies inside r²SCAN's own valence band, and would leave the gap if it moved with that edge to HSE06's. The charge 0 may not be stable, since its hole moves with a band edge that may lie far beyond HSE06's. HSE06 often makes so wide a gap too narrow, by a few tenths of an eV or, in the widest, by over 2 eV, so levels may lie further from one edge or both than is given, and one just inside the true gap may be missed. The edges' error also passes into the formation energies of charged states, and of those with a shallow or localised carrier.", "The chemical potentials rest on energies at 0 K in r²SCAN, by our DFT code, of the elements, the host and any competing phases, each relaxed within its symmetry and searched for lower magnetic states in small cells. Those phases were picked from lists of known and predicted crystals by earlier calculations and learned potentials' estimates, so one may have been missed. Unmeasured cells that seem to be only the host with a little of the guest weren't counted."], "on HSE06": ["Our DFT code then relaxed the perfect cell and six of the defect's structures in HSE06, on the same lattice. The perfect cell's atoms moved by up to 0.01 Å, which gained 0.07 eV, and the defect's structures were given the same moves beforehand. The valence-band top and the gap of 7.24 eV are HSE06's by our DFT code for the crystal's own cell, whose atoms were relaxed likewise, but on a k-mesh and with its symmetry kept. That hardly changed the gap.", "At each structure's end our DFT code searched for a lower electronic state, with the net spin free. The atoms were held in that search, so it can miss a state that is lower only once they have moved. For the states that count it found none more than 0.03 eV lower.", "With r²SCAN, VASP also relaxed the states that are stable or nearly so in a larger supercell, of 252 atoms whose images lie 14.5 Å apart, and corrected them likewise. That changed their energies by −0.16 eV at +3, +0.13 eV at +2, +0.13 eV at +1, 0.00 eV at 0 and −0.03 eV at −1. HSE06 wasn't run in that cell, and its energies at those charges are given the same changes. A still larger cell might move a level by up to as much again, either way. Any other charge takes the change of the nearest one that was repeated without a trapped carrier. Where its own hole is spread and not trapped, that state takes the change of the one without it.", "As the Fermi level rises through the gap, the defect's charge goes from +3 to +2, then +1, then 0, then −1. (+3/+2) lies 0.67 eV above the valence-band top and 6.58 eV below the conduction-band bottom. (+2/+1) lies 0.70 eV above the valence-band top and 6.54 eV below the conduction-band bottom. (+1/0) lies 2.13 eV above the valence-band top and 5.11 eV below the conduction-band bottom. (0/−1) lies 2.21 eV above the valence-band top and 5.03 eV below the conduction-band bottom.", "Counting from the valence-band top, the study from r²SCAN's energies, in the same gap, has (+3/+1) at 0.71 eV; (+1/0) unsettled at 1.61 eV; (0/−1) at 2.55 eV. That study's energy at a charge of 0 isn't plain r²SCAN's, whose self-interaction tends to spread a carrier. The trapped hole's energy is taken from its orbital, as calculated in the same structure without that carrier.", "At a charge of −1, it has 4 O at 2.14 to 2.22 Å, where Si had 4 O at 1.62 Å, and lies 0.7 Å off the site, and 2 O atoms have moved 0.9 Å away from the defect's site. At a charge of 0, with one unpaired electron and 83% of the atoms' spin on two O, it has 4 O at 2.10 to 2.24 Å, where Si had 4 O at 1.62 Å, and lies 0.7 Å off the site, and one O atom has moved 1.0 Å away from the defect's site. At a charge of +1, it has 4 O at 2.12 to 2.42 Å, where Si had 4 O at 1.62 Å, and lies 0.7 Å off the site, and one O atom has moved 1.4 Å away from the defect's site, and two O have formed a bond of 1.41 Å. At a charge of +2, with one unpaired electron and 85% of the atoms' spin on two O, it has 4 O at 2.14 to 2.48 Å, where Si had 4 O at 1.62 Å, and lies 0.7 Å off the site, and one O atom has moved 1.3 Å away from the defect's site, and two O have formed a bond of 1.42 Å. At a charge of +3, with two unpaired electrons and 81% of the atoms' spin on four O, it has 5 O at 2.05 to 2.47 Å, where Si had 4 O at 1.62 Å (of which 1 O is now 2.51 Å away), and lies 1.2 Å off the site, and one O atom has moved 1.2 Å off its site, and two O have formed a bond of 1.31 Å.", "The defect's own relaxation in HSE06 gained 0.06 eV at +3, 0.38 eV at +2, 0.09 eV at +1, 0.03 eV at 0 and 0.02 eV at −1. With self-interaction taken out, the study in r²SCAN traps a hole 2.55 eV from the valence-band top, at a charge of 0. Methods can differ by half an eV or more on such a carrier, even on one structure.", "At a charge of 0 the defect can capture an electron from the conduction-band bottom, which frees 5.03 eV. The atoms then move, by 2.6 amu^½ Å in mass-weighted distance, and give 1.50 eV to phonons, so the emission peaks at 3.53 eV. Of that relaxation, 0.29 eV is the correction for the cell's size, mostly for the ions' polarisation beyond it. The motion and its forces are only those within the cell. By the forces that set off that motion, the phonons' mean energy is 88 meV, and so the Huang–Rhys factor is 17. That makes the band 0.86 eV wide at half its height in the cold, and 0.89 eV at 300 K. The two states' parabolas cross 2.1 eV up, which is the classical barrier to capture without light. Any error in HSE06's gap passes into these energies. Stiff modes rule the phonons' mean energy, so the Huang–Rhys factor is a lower bound. This hybrid's light, as it's calculated here, wasn't checked against measurement.", "At a charge of +3 at least one starting structure didn't settle, or moved atoms too far out for this cell, and is left out. Where La has a partly filled d or f shell, its levels are less sure, since its starting structures and spins come from semilocal functionals, and a hybrid too can misplace such a shell.", "The charges +2 and 0 are stable by 0.04 eV at most, which is within this method's error, so they may not all be stable. HSE06 often makes so wide a gap too narrow, by a few tenths of an eV or, in the widest, by over 2 eV, so levels may lie further from one edge or both than is given, and one just inside the true gap may be missed.", "The search didn't go past a charge of +3, at which two O are bonded to each other. Such a state can often take a further hole, so a higher charge may be stable.", "The search can miss holes that are trapped on separate anions, and the hybrid was given a further start for them only where its notes say so, on one choice of atoms. So a state with several holes may lie lower than any here, by some tenths of an eV or more, which would move or add levels on the valence band's side."], "on DD-RSH-CAM": ["Our DFT code then relaxed the perfect cell and six of the defect's structures in DD-RSH-CAM, on the same lattice. The perfect cell's atoms moved by up to 0.01 Å, which gained 0.30 eV, and the defect's structures were given the same moves beforehand. The valence-band top and the gap of 8.89 eV are DD-RSH-CAM's by our DFT code for the crystal's own cell, whose atoms were relaxed likewise, but on a k-mesh and with its symmetry kept. That narrowed the gap by 0.03 eV. DD-RSH-CAM's share of exact exchange falls from 100% at short range to 27% at long range, which is the inverse of the crystal's electronic permittivity, and is half way between at 0.3 Å. Where a band edge is made of d levels whose shell isn't full, DD-RSH-CAM's gap can be far too wide: by 1 to 3 eV in the monoxides from MnO to NiO (Liu et al., 2020, J. Phys.: Condens. Matter 32, 015502). In our tests it is 0.7 eV too wide in TiO₂, whose shell is empty, and in LiCoO₂, whose cobalt has no moment, it is 6.5 eV where HSE06 gives 4.2.", "At each structure's end our DFT code searched for a lower electronic state, with the net spin free. The atoms were held in that search, so it can miss a state that is lower only once they have moved. For the states that count it found none more than 0.03 eV lower.", "With r²SCAN, VASP also relaxed the states that are stable or nearly so in a larger supercell, of 252 atoms whose images lie 14.5 Å apart, and corrected them likewise. That changed their energies by −0.16 eV at +3, +0.13 eV at +2, +0.13 eV at +1, 0.00 eV at 0 and −0.03 eV at −1. DD-RSH-CAM wasn't run in that cell, and its energies at those charges are given the same changes. A still larger cell might move a level by up to as much again, either way. Any other charge takes the change of the nearest one that was repeated without a trapped carrier. Where its own hole is spread and not trapped, that state takes the change of the one without it.", "As the Fermi level rises through the gap, the defect's charge goes from +3 to +2, then +1, then 0, then −1. (+3/+2) lies 1.59 eV above the valence-band top and 7.30 eV below the conduction-band bottom. (+2/+1) lies 1.74 eV above the valence-band top and 7.15 eV below the conduction-band bottom. (+1/0) lies 3.20 eV above the valence-band top and 5.69 eV below the conduction-band bottom. (0/−1) lies 3.30 eV above the valence-band top and 5.60 eV below the conduction-band bottom.", "Counting from the valence-band top, the study from r²SCAN's energies, in HSE06's gap of 7.2 eV, has (+3/+1) at 0.71 eV; (+1/0) unsettled at 1.61 eV; (0/−1) at 2.55 eV. That puts (+3/+1) 6.54 eV and (0/−1) 4.70 eV below HSE06's conduction-band bottom. That study's energy at a charge of 0 isn't plain r²SCAN's, whose self-interaction tends to spread a carrier. The trapped hole's energy is taken from its orbital, as calculated in the same structure without that carrier.", "At a charge of −1, it has 4 O at 2.14 to 2.21 Å, where Si had 4 O at 1.61 Å, and lies 0.6 Å off the site, and 2 O atoms have moved 0.8 to 0.9 Å away from the defect's site. At a charge of 0, with one unpaired electron and 86% of the atoms' spin on two O, it has 4 O at 2.10 to 2.23 Å, where Si had 4 O at 1.61 Å, and lies 0.6 Å off the site, and one O atom has moved 1.0 Å away from the defect's site. At a charge of +1, it has 4 O at 2.12 to 2.44 Å, where Si had 4 O at 1.61 Å, and lies 0.7 Å off the site, and one O atom has moved 1.4 Å away from the defect's site, and two O have formed a bond of 1.40 Å. At a charge of +2, with one unpaired electron and 67% of the atoms' spin on one O, it has 4 O at 2.12 to 2.47 Å, where Si had 4 O at 1.61 Å, and lies 0.7 Å off the site, and one O atom has moved 1.4 Å away from the defect's site, and two O have formed a bond of 1.41 Å. At a charge of +3, with two unpaired electrons and 81% of the atoms' spin on three O, it has 5 O at 2.04 to 2.46 Å, where Si had 4 O at 1.61 Å (of which 1 O is now 2.53 Å away), and lies 1.2 Å off the site, and one O atom has moved 1.3 Å off its site, and two O have formed a bond of 1.28 Å.", "The defect's own relaxation in DD-RSH-CAM gained 0.23 eV at +3, 0.64 eV at +2, 0.17 eV at +1, 0.13 eV at 0 and 0.08 eV at −1. With self-interaction taken out, the study in r²SCAN traps a hole 2.55 eV from the valence-band top, at a charge of 0. Methods can differ by half an eV or more on such a carrier, even on one structure.", "At a charge of 0 the defect can capture an electron from the conduction-band bottom, which frees 5.60 eV. The atoms then move, by 2.9 amu^½ Å in mass-weighted distance, and give 1.72 eV to phonons, so the emission peaks at 3.88 eV. Of that relaxation, 0.31 eV is the correction for the cell's size, mostly for the ions' polarisation beyond it. The motion and its forces are only those within the cell. By the forces that set off that motion, the phonons' mean energy is 91 meV, and so the Huang–Rhys factor is 19. That makes the band 0.93 eV wide at half its height in the cold, and 0.96 eV at 300 K. The two states' parabolas cross 2.2 eV up, which is the classical barrier to capture without light. Any error in DD-RSH-CAM's gap passes into these energies. Stiff modes rule the phonons' mean energy, so the Huang–Rhys factor is a lower bound. This hybrid's light, as it's calculated here, wasn't checked against measurement.", "At a charge of +3 at least one starting structure didn't settle, or moved atoms too far out for this cell, and is left out. Where La has a partly filled d or f shell, its levels are less sure, since its starting structures and spins come from semilocal functionals, and a hybrid too can misplace such a shell.", "The charges +2 and 0 are stable by 0.07 eV at most, which is within this method's error, so they may not all be stable.", "The search didn't go past a charge of +3, at which two O are bonded to each other. Such a state can often take a further hole, so a higher charge may be stable.", "The search can miss holes that are trapped on separate anions, and the hybrid was given a further start for them only where its notes say so, on one choice of atoms. So a state with several holes may lie lower than any here, by some tenths of an eV or more, which would move or add levels on the valence band's side."]}, "run_times": ["HSE06 single point, with a search for lower states, in our DFT code, 2 runs (96 atoms): 360 to 658 s each on 8 vCPUs (AMD EPYC, Intel Xeon).", "HSE06 relaxation, with a search for lower states, in our DFT code, 7 runs (96 atoms): 410 to 7,591 s each on 8 vCPUs (AMD EPYC, Intel Xeon).", "HSE06 band edges of the host in our DFT code (12 atoms): 18 s on 16 vCPUs (AMD EPYC).", "HSE06 relaxation of the host's own cell in our DFT code (12 atoms): 39 s on 8 vCPUs (AMD EPYC).", "HSE06 band edges of the host in our DFT code (12 atoms): 88 s on 8 vCPUs (Intel Xeon).", "DD-RSH-CAM single point, with a search for lower states, in our DFT code, 2 runs (96 atoms): 733 to 839 s each on 8 vCPUs (AMD EPYC, Intel Xeon).", "DD-RSH-CAM relaxation, with a search for lower states, in our DFT code, 7 runs (96 atoms): 620 to 7,840 s each on 8 vCPUs (AMD EPYC, Intel Xeon).", "DD-RSH-CAM band edges of the host in our DFT code (12 atoms): 33 s on 16 vCPUs (AMD EPYC).", "DD-RSH-CAM relaxation of the host's own cell in our DFT code (12 atoms): 637 s on 8 vCPUs (Intel Xeon).", "DD-RSH-CAM band edges of the host in our DFT code (12 atoms): 148 s on 8 vCPUs (Intel Xeon).", "HSE06 single point of a reference in our DFT code, 2 runs (2 to 4 atoms): 11 to 67 s each on 8 vCPUs (AMD EPYC).", "r²SCAN single point, with a search for lower states, in our DFT code, 5 runs (96 atoms): 58 to 519 s each on 8 vCPUs (AMD EPYC, Intel Xeon).", "r²SCAN single point of a reference in our DFT code, 2 runs (2 to 4 atoms): 3 to 5 s each on 8 vCPUs (AMD EPYC)."]}